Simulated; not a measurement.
{"formula": "TlPt2S3", "space_group": "P-3m1", "property": "relaxed structure and formation energy", "method": {"name": "r²SCAN", "program": "our DFT code", "known_error": "On compounds other than oxides and halides in our tests, it missed measured formation enthalpies by 0.06 eV per atom and volumes by 1.6% on average. Its competing phases and elements may have used one too. Put on one zero, their energies agreed within 0.13 meV per atom in nine of ten, but about one magnetic run in fifty ended in another state."}, "notes": ["A learned potential took the relaxation's first steps, and DFT finished it. No distortion of lower symmetry was looked for, except any that an order of spins or orbitals brings, so the crystal may be unstable against one.", "The values with spin–orbit coupling rest on a further run, with no atom moved. All the others leave it out. In our tests on six compounds, our DFT code and VASP differed by 0.01 eV per atom on average in the coupling's effect on the formation energy.", "The hull is built from a list of measured and predicted phases of these elements, in the same method. Most of those were relaxed by a learned potential and then loosely by DFT, which in a few left the potential's cell as it was.", "In our tests the cohesive energies of 22 transition metals missed by 0.4 eV per atom on average, and a compound carries its elements' errors in proportion.", "Without spin–orbit coupling, which lowers free atoms of Tl, Pb, Bi and Po, the cohesive energy is too high.", "A label such as Pt1 counts that element's sites, in the structure's order.", "The formation energy is relative to hcp Tl, fcc Pt and orthorhombic S₈.", "Our list of phases has no other structure of this formula, so none was compared."], "caution": "Some of these results are doubtful; see the notes after them.", "values": {"formation_energy_eV_per_atom": -0.549, "energy_above_hull_meV_per_atom": 0, "cohesive_energy_eV_per_atom": 4.27, "band_gap_eV": 1.14, "gap_is_direct": false, "least_direct_gap_eV": 1.15, "density_g_per_cm3": 8.56, "volume_Å3_per_atom": 22.34, "magnetic_order": "none", "formation_energy_with_spin_orbit_eV_per_atom": -0.518, "band_gap_with_spin_orbit_eV": 1.06, "least_direct_gap_with_spin_orbit_eV": 1.08, "dimensions_of_bonding": 3, "is_polar": false, "nearest_neighbours_Å": {"Pt–S": 2.35, "Tl–Pt": 3.07}, "neighbours": {"Tl": "3 Pt at 3.07 Å and 3 S at 3.32 Å [6 more S at 3.73 Å]", "Pt1": "6 S at 2.40 Å [PtS₆ octahedron, angles 82 to 98°]", "Pt2": "4 S at 2.35 Å and 2 Tl at 3.07 Å [PtS₄ square, angles 84 to 96°]", "S": "3 Pt (2 at 2.35 and 1 at 2.40 Å) and 1 Tl at 3.32 Å"}, "shortest_distances_of_other_pairs_Å": {"Pt–Pt": 3.57}, "lowest_mixture_of_other_formulas": [{"formula": "Tl2Pt5S6", "space_group": "P2_1/c", "share_of_atoms": 0.65, "formation_energy_eV_per_atom": -0.545, "structure_is_from": "the Materials Project"}, {"formula": "PtS2", "space_group": "P-3m1", "share_of_atoms": 0.25, "formation_energy_eV_per_atom": -0.45, "structure_is_from": "the Materials Project"}, {"formula": "Tl2S", "space_group": "P3", "share_of_atoms": 0.1, "formation_energy_eV_per_atom": -0.436, "structure_is_from": "the Materials Project"}], "energy_above_that_mixture_meV_per_atom": -38}, "structure": {"cell": {"a": 7.136, "c": 6.079}, "sites": [["Tl", "2d", "1/3", "2/3", 0.3736], ["Pt", "1a", 0, 0, 0], ["Pt", "3e", 0.5, 0, 0], ["S", "6i", 0.1698, 0.8302, 0.8075]], "relaxed_in": "r²SCAN", "before_relaxation": {"source": "a calculated one from the Materials Project", "space_group": "P-3m1", "cell": {"a": 7.144, "c": 6.085}, "sites": [["Tl", "2d", "1/3", "2/3", 0.3737], ["Pt", "1a", 0, 0, 0], ["Pt", "3e", 0.5, 0, 0], ["S", "6i", 0.1698, 0.8302, 0.8083]]}}, "notes_on_the_results": {"notes": ["Through its 3 S, Tl shares edges with 3 Pt, and corners with 3 Pt. Through its 6 S, Pt1 shares edges with 6 Pt, and corners with 6 Tl. Through its 4 S, Pt2 shares edges with 2 Tl and 2 Pt, and corners with 4 Pt (Pt–S–Pt 99°).", "The relaxed crystal is itself among the listed phases, one from the Materials Project, and the Materials Project or the COD lists a sample in its space group.", "No moments survive from a start with parallel spins.", "The band gap is indirect, from M to a point near k = (0, 0.43, 0.06). At their nearest, the two edges' k-points lie 0.09 Å⁻¹ apart. The least direct gap lies at a point near k = (0, 0.44, 0.06). Here k is in the reciprocal axes of the conventional cell.", "Without spin–orbit coupling, a narrow gap in r²SCAN of a compound of Sb, Te, Hg or Tl can be too wide as well as too narrow."]}, "run_times": {"relaxation_and_ground_state": ["Our DFT code, r²SCAN single point, 2 runs (12 atoms): 9 s (36 k-points) and 10 s (48 k-points, spin-polarised) on 4 vCPUs (AMD EPYC).", "Our DFT code, r²SCAN relaxation (12 atoms, 48 k-points, 6 steps): 18 s on 4 vCPUs (AMD EPYC).", "Our DFT code, r²SCAN relaxation (12 atoms, 162 k-points, 2 steps): 6 s on 16 vCPUs (AMD EPYC).", "Our DFT code, r²SCAN single point with band energies, 4 runs (12 atoms, 48 k-points): from 12 s (bands at 24 k-points) to 20 s (bands at 62 k-points) on 4 vCPUs (AMD EPYC), summing to 65 s.", "Our DFT code, r²SCAN+SOC single point with band energies (12 atoms, 36 k-points, bands at 11 k-points): 8 s on 16 vCPUs (AMD EPYC).", "Together these used 11 vCPU-minutes."]}}